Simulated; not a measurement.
{"formula": "Li5NpN4", "space_group": "Immm", "property": "Mössbauer parameters", "of": {"nucleus": "237Np"}, "method": {"name": "r²SCAN", "program": "dft", "known_error": "In our tests its isomer shifts missed 6 measured ones by 6 mm/s on average, of a range of 92."}, "notes": ["The parameters are for atoms at rest. They are calculated with harder PAW data than usual. Velocities are for the γ ray of 59.54 keV. The coupling is eQVzz, for the ground level's tabulated quadrupole moment Q of +3886 mb (Stone, IAEA, INDC(NDS)-0833, 2021).", "The isomer shift is against NpAl₂, from the density at the nucleus by a straight line that is fitted to the measured shifts of 6 sites. So few sites, of which only one is in a metal, make the known error itself unsure. The one of Np(VI) was missed by 16 mm/s when it was left out of the fit. We haven't compared this nucleus's calculated couplings with measured ones.", "Spin–orbit coupling is left out, which can move the gradients at and beside Np. In our tests it moved some heavy elements' by next to nothing, and Bi's in Bi₂Se₃ by over half.", "The remaining notes are on the crystal's structure and ground state.", "The ground state's two gaps alone don't show whether spin–orbit coupling has inverted the bands.", "With spin–orbit coupling a gap in r²SCAN is usually too narrow, unless the bands are inverted, so it needn't be nearer the real one than the gap without."], "structure": {"cell": {"a": 3.412, "b": 5.699, "c": 10.999}, "sites": [["Li", "2a", 0, 0, 0], ["Li", "8l", 0, 0.2275, 0.3207], ["Np", "2d", 0.5, 0, 0.5], ["N", "4h", 0, 0.2349, 0.5], ["N", "4j", 0.5, 0, 0.3169]], "relaxed_in": "r²SCAN", "starting_structure": "a calculated one from the Alexandria database"}, "values": {"sites": {"Np": {"isomer_shift_mm_per_s": -67, "quadrupole_coupling_mm_per_s": null}}}, "ground_state": {"method": "r²SCAN", "program": "dft", "energy_above_hull_meV_per_atom": 69, "magnetic_order": "none"}, "notes_on_the_results": {"notes": ["At Np the calculation gives a quadrupole coupling eQVzz of −161.81 mm/s, from Vzz = −82.7 along a and η = 0.15, with Vzz in 10²¹ V/m².", "No quadrupole coupling is given as a value, since the f shell may be partly filled, and this calculation can't be relied on for which of its orbitals are filled.", "The remaining notes are on the crystal's structure and ground state.", "At its size, the gap in r²SCAN is typically 20 to 40% too narrow, by our tests, and can be under half the real one."]}, "run_times": {"this_property": ["r²SCAN single point with electric field gradients (10 atoms, 432 k-points, 800 eV cutoff): 35 s on 4 vCPUs (Intel Xeon)."]}}